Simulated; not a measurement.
{"material": "amorphous Hf₅₆La₃₇Si₇ oxide", "family": "amorphous high-κ oxides", "design": {"base": "Hf", "second": "La", "second_percent": 37, "third": "Si", "third_percent": 7, "fourth": null, "fourth_percent": 0, "nitrogen": 0}, "nominal_atomic_percent": {"Hf": 19.89, "La": 13.14, "O": 64.48, "Si": 2.49}, "method": "One cell of this glass, which learned potentials quenched from the melt and DFT then relaxed. One cell's values scatter about the glass's. Springs kept the hot anions from pairing. So fast a quench leaves more disorder than a real glass has, and the composition may really crystallise or unmix. VASP then calculated the cells in r²SCAN+rVV10 at one k-point, without spin. A cell counts as relaxed if no force is over 0.15 eV/Å. A learned potential proposes how the ions follow a strain or a field, and directions in which it slides are pinned. That can leave one cell's modulus a fifth too high. The moduli are Voigt's averages, an upper bound. Neighbours are counted within 1.32 times the cation's usual distance to its three nearest anions, and their means are over the cations. The mean bond length averages each kind of bond's median. The formation energy is from the elements' crystals and molecules, whose runs had their own cutoff and k-meshes, with no correction. The electrons' responses are plain r²SCAN's. The spectrum is of independent electrons on a finer mesh, with the empty bands raised by HSE06's shift. Tauc's line is fitted where α is 30,000 to 200,000 per cm, and no gap is given where it ends well below the cells' lowest transitions. The index is at 633 nm, from ε∞ in a finite field, with that spectrum's dispersion.", "check_against_measurements": {"summary": "Against measurements on dense films and bulk glasses of oxides and oxynitrides, this method's mean error, and its root-mean-square error in a change, were: density 1% low and 5% (45 cases); Young's modulus 18% low and 21% (29 cases); index 1% high and 3% (34 cases); dielectric constant κ 3% low and 37% (76 cases); Tauc gap 13% low and 23% (31 cases, and 1 with no value). Over amorphous materials of all sorts, they were 1% high and 2% for 50 bond lengths, and 1% high and 13% for 53 coordination numbers. No formation energy or thermal conductivity was compared.", "properties": {"density": {"bar": "met", "least_change_taken_as_resolved": "12%"}, "Young's modulus": {"bar": "missed, with an error in a change of 21% (23% among films), against a bar of 11% and 64% for predicting no change", "least_change_taken_as_resolved": "26%"}, "refractive index": {"bar": "missed, with an error in a change of 4.1% among films, against a bar of 3.5% and 19% for predicting no change", "least_change_taken_as_resolved": "7%"}, "dielectric constant κ": {"bar": "missed, with an error in a change of 37% (45% among films), against a bar of 15% and 90% for predicting no change", "least_change_taken_as_resolved": "57%"}, "Tauc gap": {"bar": "missed, with an error in a change of 23%, against a bar of 9% and 39% for predicting no change", "least_change_taken_as_resolved": "26%"}, "mean bond length": {"bar": "missed, with an error in a change of 2.7% among films, against a bar of 2% and 22% for predicting no change", "least_change_taken_as_resolved": "4%"}, "mean coordination number": {"bar": "missed, with an error in a change of 13% (15% among films), against a bar of 10% and 69% for predicting no change", "least_change_taken_as_resolved": "17%"}}}, "known_limit": "In the comparison with measurements, five of nine films with much La or Zr had a calculated κ of 1.6 to 1.8 times the measured one, though two of LaLuO₃ had a third too little. So a rise in κ that comes from adding either may not be real.", "atoms_in_the_cell": {"Hf": 19, "La": 12, "O": 62, "Si": 3}, "density_g_per_cm3": 7.581, "youngs_modulus_gpa": 88.162, "mean_coordination": 6.412, "mean_bond_length_angstrom": 2.258, "formation_energy_ev_per_atom": -3.68, "static_dielectric_constant": 23.357, "refractive_index": 2.02, "tauc_gap_ev": 5.519, "bulk_modulus_gpa": 86.723, "shear_modulus_gpa": 33.129, "electronic_dielectric_constant": 3.97, "hse06_gap_between_levels_at_gamma_ev": 5.373, "failures": [], "structure_from_the_learned_potential": {"cubic_cell_side_angstrom": 11.067, "positions_angstrom": {"Hf": [[3.41, 1.69, 6.615], [8.635, 6.055, 4.972], [6.259, 6.801, 7.55], [2.07, 4.698, 10.905], [10.645, 7.272, 10.586], [9.439, 3.219, 7.801], [10.24, 3.328, 0.229], [6.312, 3.548, 2.958], [0.652, 4.257, 5.309], [6.308, 3.896, 6.218], [9.219, 7.859, 7.614], [3.875, 9.75, 7.474], [4.745, 3.519, 9.194], [6.914, 8.983, 10.136], [9.325, 2.732, 3.687], [5.741, 0.684, 3.896], [4.806, 5.93, 1.6], [5.658, 8.998, 2.027], [2.718, 10.113, 3.907]], "La": [[7.291, 1.184, 0.491], [8.567, 9.806, 4.654], [10.644, 10.846, 9.472], [7.697, 5.35, 10.389], [0.954, 6.362, 2.575], [3.601, 7.422, 9.698], [11.04, 10.854, 1.883], [0.208, 0.971, 5.774], [3.85, 6.592, 4.872], [7.015, 0.513, 7.769], [2.705, 2.827, 2.739], [1.06, 8.56, 6.355]], "O": [[7.609, 2.745, 7.147], [6.432, 4.758, 1.268], [9.893, 1.255, 0.409], [4.759, 4.744, 3.359], [7.453, 8.04, 1.045], [6.131, 10.243, 0.433], [0.75, 4.116, 1.281], [7.492, 1.796, 3.009], [3.755, 0.816, 4.77], [10.927, 9.199, 0.006], [1.521, 6.122, 6.402], [6.159, 5.881, 5.702], [9.468, 9.234, 2.529], [5.703, 2.622, 4.838], [8.426, 5.924, 7.091], [10.015, 1.386, 7.82], [4.411, 7.382, 7.317], [9.733, 0.744, 3.942], [4.431, 10.287, 2.866], [2.361, 8.902, 8.421], [8.784, 3.205, 9.738], [1.439, 6.707, 0.049], [10.339, 5.409, 4.249], [3.007, 2.784, 0.183], [8.811, 7.777, 9.645], [9.762, 7.698, 5.634], [2.09, 4.962, 4.104], [2.946, 5.298, 1.611], [0.347, 2.841, 3.737], [5.104, 2.045, 2.318], [9.889, 3.101, 5.711], [6.921, 10.14, 3.125], [10.066, 5.27, 10.454], [4.546, 3.391, 7.105], [9.04, 3.536, 1.814], [6.035, 2.255, 9.875], [6.29, 7.06, 9.576], [8.064, 10.595, 9.683], [4.217, 5.065, 10.45], [4.817, 0.477, 7.407], [1.793, 2.737, 6.016], [5.329, 9.429, 8.933], [11.057, 4.49, 7.475], [6.19, 4.809, 8.32], [1.581, 0.53, 10.429], [7.783, 4.194, 4.402], [2.125, 5.393, 8.909], [2.206, 0.086, 7.007], [7.38, 8.501, 7.211], [0.766, 10.064, 4.66], [5.18, 7.317, 3.083], [8.095, 7.285, 3.486], [1.94, 0.511, 2.689], [0.856, 3.046, 9.966], [10.225, 9.612, 7.414], [3.46, 9.12, 5.61], [9.82, 6.917, 1.402], [6.906, 0.12, 5.509], [2.266, 8.08, 3.497], [4.677, 7.759, 0.628], [3.088, 2.225, 8.796], [0.044, 7.015, 8.412]], "Si": [[8.711, 7.881, 2.084], [2.126, 1.976, 10.106], [0.945, 5.728, 7.883]]}}, "structure_relaxed_by_dft": {"cubic_cell_side_angstrom": 11.035, "positions_angstrom": {"Hf": [[3.416, 1.707, 6.58], [8.568, 6.026, 4.972], [6.238, 6.791, 7.544], [2.054, 4.691, 10.879], [10.622, 7.252, 10.546], [9.408, 3.233, 7.792], [10.212, 3.298, 0.23], [6.3, 3.546, 2.956], [0.639, 4.256, 5.306], [6.272, 3.891, 6.215], [9.197, 7.826, 7.596], [3.844, 9.718, 7.446], [4.699, 3.529, 9.189], [6.89, 8.963, 10.11], [9.294, 2.736, 3.691], [5.736, 0.681, 3.88], [4.771, 5.904, 1.578], [5.66, 8.966, 2.029], [2.724, 10.108, 3.877]], "La": [[7.26, 1.196, 0.487], [8.555, 9.765, 4.668], [10.648, 10.804, 9.435], [7.699, 5.337, 10.39], [0.921, 6.327, 2.573], [3.582, 7.425, 9.681], [10.999, 10.825, 1.926], [0.21, 0.985, 5.774], [3.835, 6.58, 4.855], [6.99, 0.54, 7.773], [2.712, 2.827, 2.766], [1.036, 8.53, 6.271]], "O": [[7.583, 2.756, 7.133], [6.411, 4.741, 1.258], [9.864, 1.232, 0.413], [4.734, 4.724, 3.342], [7.439, 8.024, 1.039], [6.118, 10.223, 0.438], [0.744, 4.092, 1.291], [7.465, 1.797, 3.017], [3.729, 0.814, 4.729], [10.879, 9.163, 0.027], [1.528, 6.105, 6.37], [6.187, 5.883, 5.676], [9.495, 9.135, 2.567], [5.639, 2.616, 4.837], [8.412, 5.897, 7.109], [9.989, 1.397, 7.831], [4.393, 7.38, 7.288], [9.686, 0.743, 3.943], [4.44, 10.256, 2.861], [2.304, 8.873, 8.365], [8.733, 3.203, 9.737], [1.455, 6.698, 0.041], [10.268, 5.348, 4.229], [3.059, 2.798, 0.134], [8.791, 7.747, 9.62], [9.735, 7.641, 5.611], [2.074, 4.961, 4.1], [2.911, 5.281, 1.626], [0.34, 2.813, 3.736], [5.102, 2.037, 2.304], [9.856, 3.097, 5.718], [6.929, 10.118, 3.104], [10.093, 5.232, 10.393], [4.504, 3.413, 7.094], [9.0, 3.534, 1.805], [6.007, 2.252, 9.812], [6.279, 7.037, 9.558], [8.054, 10.558, 9.647], [4.206, 5.101, 10.458], [4.812, 0.459, 7.326], [1.808, 2.736, 5.954], [5.283, 9.404, 8.927], [0.007, 4.472, 7.456], [6.145, 4.805, 8.296], [1.618, 0.504, 10.411], [7.75, 4.157, 4.41], [2.145, 5.359, 8.878], [2.189, 0.104, 6.971], [7.36, 8.487, 7.189], [0.754, 10.065, 4.59], [5.152, 7.293, 3.071], [8.035, 7.227, 3.47], [1.967, 0.516, 2.633], [0.861, 3.006, 9.95], [10.18, 9.598, 7.338], [3.438, 9.098, 5.579], [9.759, 6.838, 1.365], [6.902, 0.134, 5.494], [2.235, 8.049, 3.5], [4.674, 7.753, 0.626], [3.089, 2.196, 8.739], [0.057, 7.0, 8.383]], "Si": [[8.687, 7.823, 2.084], [2.152, 1.952, 10.068], [0.962, 5.715, 7.857]]}}, "run_times": ["melt and quench on the learned potential PET-MAD-S 1.6 (with VASP's single points, to correct its pressure), 6 runs (96 to 101 atoms): 4,834 to 18,541 s each on 4 vCPUs (AMD EPYC, Intel Xeon).", "r²SCAN+rVV10 relaxation in VASP, 6 runs (96 to 101 atoms): 609 to 2,351 s each on 16 vCPUs (AMD EPYC, Intel Xeon).", "r²SCAN response to a field in VASP, 4 runs (96 to 101 atoms): 1,918 to 3,407 s each on 16 vCPUs (AMD EPYC, Intel Xeon).", "r²SCAN+rVV10 force constants in VASP, 4 runs (96 to 101 atoms): 778 to 1,382 s each on 16 vCPUs (AMD EPYC, Intel Xeon).", "r²SCAN+rVV10 elastic constants in VASP, 5 runs (96 to 101 atoms): 1,812 to 3,546 s each on 16 vCPUs (AMD EPYC, Intel Xeon).", "HSE06 levels in VASP, 4 runs (96 to 101 atoms): 384 to 562 s each on 16 vCPUs (AMD EPYC, Intel Xeon).", "r²SCAN optical spectrum in VASP, 4 runs (96 to 101 atoms): 865 to 1,741 s each on 16 vCPUs (AMD EPYC).", "r²SCAN+rVV10 elastic constants in VASP, with no result: 2,465 s on 16 vCPUs (AMD EPYC)."]}